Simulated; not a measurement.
{"material": "Nb₂Se on 3C-SiC(001)", "family": "contacts to silicon carbide", "design": {"semiconductor": "3C-SiC", "face": "(001)", "contact": "Nb2Se"}, "name": "Nb₂Se on 3C-SiC(001)", "semiconductor": "3C-SiC", "semiconductor_face": "(001)", "contact": "Nb2Se", "contact_structure": "relaxed from COD 2106860", "contact_space_group": "C2/m", "spin": "none, so any magnetic order is left out", "terminating_element": null, "segregated_element": null, "method": "Periodic cells of alternating semiconductor and contact, each with two interfaces and its own orientation of the contact, which takes the strain. The learned potential PET-MAD chose each cell's endings and arrangement. Our DFT code then relaxed all but the semiconductor's middle in r²SCAN (PAW, 480 eV). A barrier joins r²SCAN's Fermi level to the bulk's HSE06 band edges through the electrostatic potential in that middle, with spin–orbit coupling in the valence edge. It and the interface energy are means of the cell's two interfaces. The interface energy is against the bulk semiconductor and the strained contact, whose strain energy is the learned potential's, at the chemical potentials given, which are in the middle of any range that is left free, and against the pure element for any added atoms. That with no reservoir has each cell at the potentials that favour it least, of those that the two crystals allow. A relaxation has settled once its forces are under 0.12 eV/Å and the next step promises under 0.03 eV, or once they are under 0.35 eV/Å and two steps have gained under 0.03 eV.", "check_against_measurements": {"summary": "This method failed its comparison with measurements on such contacts. Against 8 published barriers of cleanly laid or reacted contacts on bare 6H-SiC, it was 0.39 eV off (root mean square), and 0.18 eV too high on average. Seven more, on oxygen-covered 3C-SiC, were 0.71 eV too low. Over all 15, the difference between two contacts was 0.51 eV off, which is worse than the 0.41 eV of predicting none, and had the right sign in only 12 of 23 pairs that differ by 0.2 eV or more. Most compounds, and interface energies, are unchecked. The calculated gaps are 0.11 to 0.14 eV under the measured ones in Hara's thesis (Kyoto University). So these values are this method's, and aren't known to be a real contact's.", "properties": {}}, "notes": ["with one cell, the barrier is that of the arrangement found, and another search could give a different one", "every interface is clean and at 0 K; the search lets the outer 3 to 4 Å of each crystal mix, which for a reactive metal can take up most or all of the contact, as that may be only 11 Å thick", "the search is short and can miss the lowest arrangement, and the barriers have no image lowering or band bending", "the k-mesh is shifted to leave out the zone's centre, so states at a band's very edge aren't sampled; a negative barrier means that the Fermi level lies in the band, and its size is rough", "VASP supplied the band edges' small steps from the k-mesh to the true extrema, and the spin–orbit shift"], "electron_barrier_eV": 0.15, "hole_barrier_eV": 2.08, "hse06_band_gap_eV": 2.22, "interface_energy_J_per_m2": 2.3, "interface_energy_with_no_reservoir_J_per_m2": 2.95, "values_are": "means over the cells", "cells_without_a_result": 0, "barrier_standard_error_eV": 0.27, "barrier_standard_error_is": "from the 0.27 eV by which such a contact's cells usually scatter", "chemical_potentials_against_the_elements_eV": {"Si": -0.36, "C": -0.36, "Nb": -0.47, "Se": -0.93}, "cells": [{"contact_face": "(20-1)", "contact_strains_percent": [0.7, -4.3], "area_angstrom2": 75.8, "formula": "C72Nb33Se20Si80", "electron_barrier_eV": 0.15, "hole_barrier_eV": 2.08, "interface_energy_J_per_m2": 2.3, "rough_electron_barriers_at_the_semiconductors_upper_and_lower_faces_from_the_field_in_its_middle_eV": [0.07, 0.23], "k_mesh": [4, 2, 1], "largest_force_eV_per_angstrom": 0.11, "relaxation_settled": true, "thickest_mixed_layer_angstrom": 0.0, "contact_atoms": 53, "contact_atoms_over_3.6_angstrom_from_the_semiconductors": 35, "structure_from_the_learned_potential": {"lattice_angstrom": [[3.079, 6.157, 0.0], [-9.236, 6.157, 0.0], [-3.357, 1.479, 34.936]], "species": ["Nb", "Nb", "Nb", "Nb", "Se", "Se", "Nb", "Nb", "Nb", "Nb", "Se", "Nb", "Nb", "Se", "Se", "Se", "Si", "Si", "Si", "Si", "Si", "Si", "Si", "Si", "C", "C", "C", "C", "C", "C", "C", "C", "Si", "Si", "Si", "Si", "Si", "Si", "Si", "Si", "C", "C", "C", "C", "C", "C", "C", "C", "Si", "Si", "Si", "Si", "Si", "Si", "Si", "Si", "C", "C", "C", "C", "C", "C", "C", "C", "Si", "Si", "Si", "Si", "Si", "Si", "Si", "Si", "C", "C", "C", "C", "C", "C", "C", "C", "Si", "Si", "Si", "Si", "Si", "Si", "Si", "Si", "C", "C", "C", "C", "C", "C", "C", "C", "Si", "Si", "Si", "Si", "Si", "Si", "Si", "Si", "C", "C", "C", "C", "C", "C", "C", "C", "Si", "Si", "Si", "Si", "Si", "Si", "Si", "Si", "C", "C", "C", "C", "C", "C", "C", "C", "Si", "Si", "Si", "Si", "Si", "Si", "Si", "Si", "C", "C", "C", "C", "C", "C", "C", "C", "Si", "Si", "Si", "Si", "Si", "Si", "Si", "Si", "C", "C", "C", "C", "C", "C", "C", "C", "Si", "Si", "Si", "Si", "Si", "Si", "Si", "Si", "Nb", "Se", "Se", "Se", "Se", "Nb", "Nb", "Nb", "Nb", "Nb", "Nb", "Se", "Se", "Nb", "Nb", "Nb", "Nb", "Se", "Se", "Nb", "Nb", "Nb", "Nb", "Nb", "Nb", "Se", "Se", "Se", "Se", "Nb", "Nb", "Nb", "Nb", "Nb", "Nb", "Se", "Se"], "cartesian_positions_angstrom": [[-6.437, 8.713, -15.201], [-7.976, 5.657, -15.072], [1.224, 7.074, -14.722], [-0.366, 3.927, -14.712], [-3.924, 9.428, -14.716], [-5.407, 6.348, -14.698], [-1.821, 8.247, -13.856], [-3.073, 5.576, -13.814], [2.009, 4.855, -13.164], [0.365, 1.781, -12.755], [-6.397, 8.718, -12.646], [-0.534, 5.584, -12.595], [-2.382, 2.656, -12.496], [-7.958, 5.527, -12.365], [-4.515, 4.174, -12.297], [-3.228, 7.35, -11.849], [1.261, 4.677, -10.464], [-1.244, 7.651, -10.458], [-1.319, 1.56, -10.406], [-1.252, 4.595, -10.331], [-7.645, 7.718, -10.319], [-5.106, 7.671, -10.29], [-4.275, 10.819, -10.193], [-5.046, 4.591, -10.13], [1.556, 6.181, -9.307], [-4.668, 9.218, -9.299], [1.531, 3.147, -9.281], [-1.508, 6.17, -9.283], [-1.493, 3.072, -9.256], [-1.542, 9.161, -9.28], [-4.639, 6.169, -9.244], [-7.716, 6.173, -9.19], [-3.061, 6.161, -8.214], [-3.053, 3.07, -8.197], [0.029, 6.176, -8.18], [-6.194, 9.287, -8.177], [-3.097, 9.165, -8.178], [3.054, 6.16, -8.166], [0.02, 3.092, -8.159], [-6.181, 6.174, -8.099], [-3.073, 4.618, -7.121], [0.008, 7.708, -7.086], [0.013, 4.638, -7.083], [-6.16, 4.585, -7.093], [-0.002, 1.547, -7.079], [-3.09, 7.668, -7.083], [-6.166, 7.732, -7.073], [-6.164, 10.79, -7.068], [-1.536, 4.625, -6.002], [-4.608, 4.607, -6.003], [-1.534, 7.693, -5.994], [-1.538, 1.55, -5.986], [-4.621, 10.769, -5.984], [-7.706, 7.705, -5.979], [1.536, 4.628, -5.977], [-4.622, 7.696, -5.982], [1.539, 6.166, -4.897], [-1.54, 3.089, -4.904], [-4.617, 9.234, -4.9], [-7.693, 6.156, -4.904], [-7.698, 9.242, -4.896], [-1.541, 6.159, -4.906], [-4.617, 3.076, -4.908], [-4.621, 6.15, -4.911], [-6.157, 9.236, -3.81], [0.0, 0.0, -3.81], [-3.079, 6.157, -3.81], [-3.079, 9.236, -3.81], [-6.157, 6.157, -3.81], [0.0, 3.079, -3.81], [0.0, 6.157, -3.81], [-3.079, 3.079, -3.81], [-6.157, 10.775, -2.721], [0.0, 1.539, -2.721], [-3.079, 7.696, -2.721], [-6.157, 4.618, -2.721], [-6.157, 7.696, -2.721], [0.0, 4.618, -2.721], [0.0, 7.696, -2.721], [-3.079, 4.618, -2.721], [-4.618, 7.696, -1.633], [-4.618, 10.775, -1.633], [-1.539, 4.618, -1.633], [-1.539, 7.696, -1.633], [-4.618, 4.618, -1.633], [-7.696, 7.696, -1.633], [1.539, 4.618, -1.633], [-1.539, 1.539, -1.633], [-4.618, 9.236, -0.544], [-7.696, 6.157, -0.544], [-1.539, 6.157, -0.544], [-4.618, 3.079, -0.544], [-4.618, 6.157, -0.544], [1.539, 3.079, -0.544], [1.539, 6.157, -0.544], [-1.539, 3.079, -0.544], [-3.079, 6.157, 0.544], [-3.079, 9.236, 0.544], [0.0, 3.079, 0.544], [0.0, 6.157, 0.544], [-3.079, 3.079, 0.544], [-6.157, 6.157, 0.544], [-6.157, 9.236, 0.544], [0.0, 0.0, 0.544], [-3.079, 7.696, 1.633], [-6.157, 4.618, 1.633], [0.0, 4.618, 1.633], [0.0, 7.696, 1.633], [-3.079, 4.618, 1.633], [-6.157, 7.696, 1.633], [-6.157, 10.775, 1.633], [0.0, 1.539, 1.633], [-1.539, 4.618, 2.721], [-1.539, 7.696, 2.721], [-7.696, 7.696, 2.721], [1.539, 4.618, 2.721], [-1.539, 1.539, 2.721], [-4.618, 4.618, 2.721], [-4.618, 7.696, 2.721], [-4.618, 10.775, 2.721], [-1.539, 6.157, 3.81], [-4.618, 3.079, 3.81], [1.539, 3.079, 3.81], [1.539, 6.157, 3.81], [-1.539, 3.079, 3.81], [-4.618, 6.157, 3.81], [-4.618, 9.236, 3.81], [-7.696, 6.157, 3.81], [0.001, 3.06, 4.894], [0.001, 6.155, 4.901], [-6.156, 6.168, 4.883], [-6.154, 9.235, 4.892], [-9.239, 6.159, 4.893], [-3.077, 3.063, 4.895], [-3.079, 6.165, 4.895], [-3.08, 9.237, 4.892], [-6.172, 4.636, 5.97], [-3.088, 4.61, 5.983], [-6.151, 10.781, 5.979], [-6.152, 7.696, 5.988], [0.018, 4.595, 5.986], [-3.068, 7.703, 6.006], [-0.013, 1.528, 6.015], [0.001, 7.69, 6.022], [-1.533, 4.59, 7.028], [-4.653, 4.625, 7.04], [-4.616, 7.736, 7.078], [-7.69, 7.679, 7.066], [-4.62, 10.808, 7.068], [1.568, 4.577, 7.073], [-1.538, 7.717, 7.113], [-1.545, 1.49, 7.132], [-4.591, 6.183, 8.128], [-4.622, 9.277, 8.126], [-1.484, 6.152, 8.159], [-1.588, 3.04, 8.186], [-7.659, 9.176, 8.164], [-1.617, 9.26, 8.22], [-7.692, 6.192, 8.211], [1.56, 6.101, 8.214], [-3.043, 5.834, 9.065], [-3.133, 3.521, 9.14], [0.026, 5.654, 9.138], [-0.005, 3.323, 9.153], [-6.08, 6.012, 9.251], [-3.207, 9.58, 9.305], [-6.092, 9.524, 9.308], [-6.154, 11.909, 9.36], [-7.731, 7.691, 10.336], [-2.87, 6.846, 11.136], [-4.112, 3.648, 11.344], [-0.93, 2.455, 11.497], [0.536, 5.701, 11.496], [-6.521, 4.828, 11.554], [-5.212, 8.085, 11.598], [-0.141, 0.127, 12.224], [1.314, 3.381, 12.372], [-4.142, 5.597, 12.987], [-2.578, 8.69, 13.027], [-1.885, 4.685, 13.854], [-0.326, 7.771, 13.859], [-5.492, 10.112, 13.708], [-7.035, 7.06, 13.648], [0.673, 5.383, 14.259], [-0.869, 2.303, 14.226], [-4.582, 7.744, 14.425], [-6.123, 4.676, 14.435], [-2.301, 6.778, 15.368], [-3.846, 3.696, 15.355], [-9.155, 6.132, 15.525], [-7.625, 9.193, 15.545], [0.332, 7.427, 16.477], [-1.208, 4.347, 16.476], [-5.439, 10.043, 16.783], [-6.985, 6.954, 16.82], [-2.135, 8.625, 17.275], [-3.681, 5.521, 17.271], [1.336, 5.069, 17.551], [-0.216, 1.967, 17.563], [-1.462, 6.369, 18.508], [-2.99, 3.266, 18.499], [-8.444, 5.728, 18.691], [-6.851, 8.826, 18.696], [-6.256, 4.78, 19.727], [-4.568, 7.813, 19.466]]}, "structure_relaxed_in_r2scan": {"lattice_angstrom": [[3.079, 6.157, 0.0], [-9.236, 6.157, 0.0], [-3.313, 1.515, 34.912]], "species": ["Nb", "Nb", "Nb", "Nb", "Se", "Se", "Nb", "Nb", "Nb", "Nb", "Se", "Nb", "Nb", "Se", "Se", "Se", "Si", "Si", "Si", "Si", "Si", "Si", "Si", "Si", "C", "C", "C", "C", "C", "C", "C", "C", "Si", "Si", "Si", "Si", "Si", "Si", "Si", "Si", "C", "C", "C", "C", "C", "C", "C", "C", "Si", "Si", "Si", "Si", "Si", "Si", "Si", "Si", "C", "C", "C", "C", "C", "C", "C", "C", "Si", "Si", "Si", "Si", "Si", "Si", "Si", "Si", "C", "C", "C", "C", "C", "C", "C", "C", "Si", "Si", "Si", "Si", "Si", "Si", "Si", "Si", "C", "C", "C", "C", "C", "C", "C", "C", "Si", "Si", "Si", "Si", "Si", "Si", "Si", "Si", "C", "C", "C", "C", "C", "C", "C", "C", "Si", "Si", "Si", "Si", "Si", "Si", "Si", "Si", "C", "C", "C", "C", "C", "C", "C", "C", "Si", "Si", "Si", "Si", "Si", "Si", "Si", "Si", "C", "C", "C", "C", "C", "C", "C", "C", "Si", "Si", "Si", "Si", "Si", "Si", "Si", "Si", "C", "C", "C", "C", "C", "C", "C", "C", "Si", "Si", "Si", "Si", "Si", "Si", "Si", "Si", "Nb", "Se", "Se", "Se", "Se", "Nb", "Nb", "Nb", "Nb", "Nb", "Nb", "Se", "Se", "Nb", "Nb", "Nb", "Nb", "Se", "Se", "Nb", "Nb", "Nb", "Nb", "Nb", "Nb", "Se", "Se", "Se", "Se", "Nb", "Nb", "Nb", "Nb", "Nb", "Nb", "Se", "Se"], "cartesian_positions_angstrom": [[-6.504, 8.699, -15.217], [-8.013, 5.634, -15.127], [1.148, 7.048, -14.715], [-0.408, 3.9, -14.694], [-3.979, 9.409, -14.721], [-5.466, 6.335, -14.68], [-1.879, 8.21, -13.869], [-3.111, 5.53, -13.832], [1.958, 4.867, -13.189], [0.355, 1.769, -12.788], [-6.422, 8.718, -12.666], [-0.634, 5.583, -12.569], [-2.392, 2.578, -12.522], [-7.968, 5.506, -12.392], [-4.522, 4.109, -12.301], [-3.239, 7.293, -11.848], [1.282, 4.697, -10.483], [-1.235, 7.639, -10.432], [-1.38, 1.586, -10.384], [-1.265, 4.56, -10.313], [-7.601, 7.723, -10.32], [-5.089, 7.664, -10.282], [-4.292, 10.837, -10.195], [-5.036, 4.578, -10.138], [1.555, 6.195, -9.302], [-4.662, 9.221, -9.301], [1.522, 3.145, -9.282], [-1.501, 6.158, -9.27], [-1.484, 3.065, -9.204], [-1.534, 9.154, -9.275], [-4.631, 6.153, -9.236], [-7.718, 6.185, -9.185], [-3.056, 6.156, -8.208], [-3.05, 3.071, -8.18], [0.034, 6.172, -8.175], [-6.199, 9.29, -8.186], [-3.095, 9.164, -8.181], [3.053, 6.165, -8.167], [0.035, 3.087, -8.141], [-6.18, 6.166, -8.103], [-3.072, 4.618, -7.106], [0.007, 7.704, -7.075], [0.02, 4.637, -7.071], [-6.159, 4.583, -7.088], [0.004, 1.541, -7.062], [-3.088, 7.669, -7.078], [-6.162, 7.728, -7.074], [-6.162, 10.789, -7.067], [-1.532, 4.623, -6.0], [-4.61, 4.609, -6.0], [-1.534, 7.694, -5.993], [-1.536, 1.548, -5.983], [-4.621, 10.769, -5.988], [-7.701, 7.7, -5.978], [1.542, 4.627, -5.976], [-4.623, 7.697, -5.986], [1.541, 6.164, -4.891], [-1.539, 3.087, -4.899], [-4.617, 9.233, -4.897], [-7.69, 6.154, -4.899], [-7.696, 9.239, -4.892], [-1.541, 6.158, -4.902], [-4.617, 3.076, -4.903], [-4.622, 6.152, -4.907], [-6.157, 9.236, -3.81], [0.0, 0.0, -3.81], [-3.079, 6.157, -3.81], [-3.079, 9.236, -3.81], [-6.157, 6.157, -3.81], [0.0, 3.079, -3.81], [0.0, 6.157, -3.81], [-3.079, 3.079, -3.81], [-6.157, 10.775, -2.721], [0.0, 1.539, -2.721], [-3.079, 7.696, -2.721], [-6.157, 4.618, -2.721], [-6.157, 7.696, -2.721], [0.0, 4.618, -2.721], [0.0, 7.696, -2.721], [-3.079, 4.618, -2.721], [-4.618, 7.696, -1.633], [-4.618, 10.775, -1.633], [-1.539, 4.618, -1.633], [-1.539, 7.696, -1.633], [-4.618, 4.618, -1.633], [-7.696, 7.696, -1.633], [1.539, 4.618, -1.633], [-1.539, 1.539, -1.633], [-4.618, 9.236, -0.544], [-7.696, 6.157, -0.544], [-1.539, 6.157, -0.544], [-4.618, 3.079, -0.544], [-4.618, 6.157, -0.544], [1.539, 3.079, -0.544], [1.539, 6.157, -0.544], [-1.539, 3.079, -0.544], [-3.079, 6.157, 0.544], [-3.079, 9.236, 0.544], [0.0, 3.079, 0.544], [0.0, 6.157, 0.544], [-3.079, 3.079, 0.544], [-6.157, 6.157, 0.544], [-6.157, 9.236, 0.544], [0.0, 0.0, 0.544], [-3.079, 7.696, 1.633], [-6.157, 4.618, 1.633], [0.0, 4.618, 1.633], [0.0, 7.696, 1.633], [-3.079, 4.618, 1.633], [-6.157, 7.696, 1.633], [-6.157, 10.775, 1.633], [0.0, 1.539, 1.633], [-1.539, 4.618, 2.721], [-1.539, 7.696, 2.721], [-7.696, 7.696, 2.721], [1.539, 4.618, 2.721], [-1.539, 1.539, 2.721], [-4.618, 4.618, 2.721], [-4.618, 7.696, 2.721], [-4.618, 10.775, 2.721], [-1.539, 6.157, 3.81], [-4.618, 3.079, 3.81], [1.539, 3.079, 3.81], [1.539, 6.157, 3.81], [-1.539, 3.079, 3.81], [-4.618, 6.157, 3.81], [-4.618, 9.236, 3.81], [-7.696, 6.157, 3.81], [0.001, 3.06, 4.899], [-0.0, 6.157, 4.905], [-6.155, 6.168, 4.888], [-6.156, 9.23, 4.898], [-9.239, 6.161, 4.898], [-3.076, 3.064, 4.899], [-3.079, 6.165, 4.899], [-3.078, 9.232, 4.897], [-6.161, 4.63, 5.96], [-3.086, 4.611, 5.978], [-6.154, 10.778, 5.973], [-6.15, 7.692, 5.989], [0.018, 4.598, 5.983], [-3.068, 7.699, 6.004], [-0.01, 1.53, 6.011], [-0.002, 7.691, 6.018], [-1.532, 4.591, 7.028], [-4.649, 4.62, 7.048], [-4.612, 7.73, 7.09], [-7.689, 7.678, 7.08], [-4.614, 10.792, 7.051], [1.571, 4.584, 7.08], [-1.54, 7.723, 7.123], [-1.546, 1.492, 7.129], [-4.593, 6.171, 8.138], [-4.612, 9.272, 8.116], [-1.484, 6.155, 8.154], [-1.578, 3.044, 8.16], [-7.653, 9.189, 8.168], [-1.622, 9.266, 8.226], [-7.683, 6.166, 8.173], [1.574, 6.106, 8.215], [-3.037, 5.818, 9.074], [-3.122, 3.485, 9.152], [0.036, 5.658, 9.149], [-0.01, 3.321, 9.155], [-6.096, 6.013, 9.252], [-3.222, 9.588, 9.326], [-6.065, 9.522, 9.325], [-6.123, 11.92, 9.353], [-7.682, 7.711, 10.382], [-2.916, 6.942, 11.089], [-4.199, 3.712, 11.324], [-0.904, 2.476, 11.473], [0.55, 5.7, 11.505], [-6.593, 4.868, 11.546], [-5.244, 8.147, 11.617], [-0.112, 0.134, 12.22], [1.331, 3.379, 12.393], [-4.144, 5.617, 12.986], [-2.563, 8.734, 13.081], [-1.865, 4.706, 13.809], [-0.309, 7.786, 13.826], [-5.516, 10.144, 13.702], [-7.074, 7.089, 13.71], [0.666, 5.43, 14.286], [-0.885, 2.338, 14.304], [-4.584, 7.775, 14.413], [-6.128, 4.722, 14.428], [-2.305, 6.803, 15.323], [-3.858, 3.726, 15.3], [-9.212, 6.162, 15.522], [-7.692, 9.233, 15.542], [0.328, 7.46, 16.469], [-1.207, 4.376, 16.467], [-5.5, 10.071, 16.747], [-7.028, 6.986, 16.766], [-2.124, 8.65, 17.266], [-3.659, 5.533, 17.27], [1.298, 5.096, 17.534], [-0.25, 2.003, 17.564], [-1.457, 6.384, 18.517], [-3.001, 3.29, 18.522], [-8.439, 5.742, 18.675], [-6.859, 8.823, 18.709], [-6.276, 4.785, 19.691], [-4.587, 7.824, 19.414]]}}], "notes_on_the_results": {"notes": ["the search could add or remove atoms at the chemical potentials given, as if from a reservoir, and the interface energy includes what that gained; had the two crystals been their only source, with pure elements left over, the same cells would give 2.95 J/m², or less if those elements reacted in turn"]}, "run_times": ["structure search with the learned potential PET-MAD (205 atoms): 1,327 s on 16 vCPUs (AMD EPYC).", "r²SCAN relaxation in our DFT code (205 atoms): 294 s on 16 vCPUs (Intel Xeon).", "r²SCAN single point in our DFT code (205 atoms): 820 s on 16 vCPUs (Intel Xeon)."]}